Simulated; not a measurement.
{"formula": "BiIn2GaS6", "space_group": "P2_1/m", "property": "point defect", "of": {"defect": "In on Bi's site"}, "method": {"name": "HSE06 supercell at one k-point, with the atoms held where r²SCAN+rVV10 left them after a search in PBEsol, and corrected for its size", "program": "VASP 6.6.1, with our DFT code for the band gap and the permittivities, and pydefect 0.10.1 for the correction", "known_error": "This sort of defect wasn't checked systematically, but donors' levels deeper than 0.1 eV were 0.3 eV from measured ones on average, and anion vacancies' 0.5 eV."}, "notes": ["Charges from 0 to −2 were calculated, in a supercell of 60 atoms whose images lie 11.2 Å apart. There, at one mean-value k-point, away from Γ, VASP relaxed nine defect structures with PBEsol, and then, with r²SCAN+rVV10, the best at each charge that the defect held. A relaxation stops, often at its first step in the second functional, once it is predicted to gain under 4 meV more in the first or 8 meV in the second, and that gain is counted. One that runs out of steps may have up to 50 meV left. The size correction (after Kumagai and Oba) uses a static permittivity of 13 to 25 by axis.", "Only the nearest neighbours are listed, so longer bonds may be left out.", "The remaining notes are on the crystal's structure and ground state.", "Without spin–orbit coupling, the gap in r²SCAN+rVV10 of a compound of Pb, Bi or Po can be far wider than the real one, as it is in PbTe and Bi₂Te₃.", "With spin–orbit coupling a gap in r²SCAN+rVV10 is usually too narrow, so it needn't be nearer the real one than the gap without."], "caution": "Some of these results are doubtful; see the notes after them.", "structure": {"cell": {"a": 11.186, "b": 3.8, "c": 12.283, "beta": 116.81}, "sites": [["Bi", "2e", 0.0936, 0.25, 0.388], ["In", "2e", 0.2401, 0.25, 0.7764], ["In", "2e", 0.4498, 0.25, 0.3563], ["Ga", "2e", 0.6666, 0.25, 0.9058], ["S", "2e", 0.0109, 0.25, 0.7803], ["S", "2e", 0.2381, 0.25, 0.1309], ["S", "2e", 0.4584, 0.25, 0.7336], ["S", "2e", 0.6418, 0.25, 0.0769], ["S", "2e", 0.656, 0.25, 0.5688], ["S", "2e", 0.8593, 0.25, 0.396]], "relaxed_in": "r²SCAN+rVV10", "starting_structure": "a calculated one from the Materials Project"}, "values": {"host_band_gap_eV": 2.72, "stable_charges": [0, -1, -2], "further_charges_may_be_stable": true, "transition_levels": [{"charges": "0/-1", "above_valence_band_eV": 2.02, "below_conduction_band_eV": 0.7}, {"charges": "-1/-2", "above_valence_band_eV": 2.26, "below_conduction_band_eV": 0.46}]}, "ground_state": {"method": "r²SCAN+rVV10", "program": "our DFT code", "energy_above_hull_meV_per_atom": 0, "magnetic_order": "none"}, "notes_on_the_results": {"notes": ["VASP then ran HSE06 on three of the defect's structures and on the perfect cell, with the atoms held. Those are the states that were stable in r²SCAN or might become so, and the hybrid hasn't tested any other charge. The valence-band top is the perfect cell's highest level, moved by r²SCAN's step from its k-point to the true top, and the gap of 2.7 eV is HSE06's by our DFT code. These values leave out spin–orbit coupling, which narrows the ground state's gap by 0.31 eV.", "As the Fermi level rises through the gap, the defect's charge goes from 0 to −1, then −2. (0/−1) lies 2.02 eV above the valence-band top and 0.70 eV below the conduction-band bottom. (−1/−2) lies 2.26 eV above the valence-band top and 0.46 eV below the conduction-band bottom. No positive state was found to be stable in the gap.", "Counting from the valence-band top, the study from r²SCAN+rVV10's energies, in the same gap, has (0/−1) at 1.98 eV; (−1/−2) at 2.25 eV.", "At a charge of −2, it has 7 S at 2.83 to 3.16 Å, where Bi had 7 S at 2.66 to 3.22 Å. At a charge of −1, with one unpaired electron and 50% of the atoms' spin on one In, it has 7 S at 2.64 to 3.23 Å, where Bi had 7 S at 2.66 to 3.22 Å. At a charge of 0, it has 5 S at 2.53 to 2.77 Å, where Bi had 7 S at 2.66 to 3.22 Å (of which 2 S are now 3.50 Å away), and lies 0.4 Å off the site.", "No run was made at a positive charge, since the search stops where PBEsol shows no level of the defect's own for more holes, so such a state isn't ruled out.", "The charge −1 is stable by only 0.12 eV, which is within this method's error, so it may not be stable at all. In such a compound of Bi, HSE06's gap may be too wide as well as too narrow, and the levels' depths err with it."]}, "run_times": {"this_property": ["Our DFT code, r²SCAN single point, 2 runs (20 atoms): 8 s (24 k-points) and 22 s (84 k-points) on 4 vCPUs (AMD EPYC 9R45).", "Our DFT code, r²SCAN single point with band energies, 5 runs (20 atoms): from 17 s (24 k-points, bands at 45 k-points) to 27 s (24 k-points, bands at 57 k-points) on 4 vCPUs, summing to 1.8 min.", "Our DFT code, HSE06 single point with band energies (20 atoms, 20 k-points, bands at 5 k-points): 2.4 min on 32 vCPUs (AMD EPYC).", "Our DFT code, r²SCAN DFPT Γ-point phonons, permittivity and Born charges with their ground state (20 atoms, 40 k-points, further k-points of its own for the field's response): 2.2 min on 16 vCPUs (Intel Xeon).", "pydefect, finite-size charge corrections, 10 runs: 2 to 3 s each on 4 vCPUs, summing to 22 s.", "Its runs, timed or not, include those on the perfect crystal, and the semilocal search for the defect's structures."]}}